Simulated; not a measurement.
{"material": "ZrO2 with Sn on 3.12% of the cation sites, stress-free", "wanted": "its permittivity, stiffness and piezoelectric constants", "series": ["ZrO2 with 1 X on cation sites, in a cell of 32 formula units, stress-free: the element X changes", "ZrO2 with n Sn on cation sites, in a cell of 32 formula units, stress-free: the number n changes"], "method": "Plane-wave PAW DFT in our DFT code, at 0 K, in a neutral periodic cell of 32 formula units, Zr31SnO64, with a smooth cutoff centred at 570 eV (510 in HSE06). Structures were searched with the learned potential PET-MAD, and relaxed on the forces of r²SCAN+rVV10. The cations are in one fixed quasi-random arrangement. The search for the tetragonal phase leans against forms in which Hf and Zr lose their eighth bond, so such a form can lie lower. The cell's edges are relaxed and its angles held, but for the monoclinic one. Values in r²SCAN, PBEsol, LDA and HSE06 are each relaxed again in that functional, on its own lattice. Gaps are between the last filled and the first empty level on four k-points that include Γ, after a search for lower electronic states. Optical permittivities and Born charges are by perturbation theory, on k-points that our DFT code refines. The ions' harmonic response, the stiffness and the Berry phases are by finite differences on the k-point (¼, ¼, ¼), and in HSE06 on those four points.", "definitions": "Permittivities are relative and at fixed strain, stiffnesses are at fixed field, and piezoelectric constants are the proper ones. All are those of one domain, with no part from moving walls, hopping defects or a change of phase. Axes 1, 2 and 3 are x, y and z, which lie along or near each cell's a, b and c. In the polar phase a is the long axis, and c points along the polarisation as counted from the fluorite structure. The tetragonal phase has a cell like the fluorite's, and its fourfold axis is that of its largest shift, which is usually a. d33f is along c, with the plane across it clamped. A mean is a third of the trace. The effective polar frequency is that at which one vibration with all the Born charges' strength would give the ions' part of the permittivity. The shifts are means along axis 3, for a field or a strain along it, and linearity is tested only there. Coordinations are Hoppe's effective ones.", "known_errors": ["Mean errors of r²SCAN+rVV10 against measurements at room temperature, with marks that were set beforehand: monoclinic and polar fluorites' static permittivity, 17% on 4 values (mark 25%); bulk yttria-stabilised zirconia's static permittivity, 21% on 4 values (mark 20%) and 44% on 1 change with doping, which misses; doped tetragonal and cubic films' static permittivity, 41% on 6 values (mark 25%), which misses; yttria-stabilised zirconia's optical permittivity, 9% on 1 value (mark 10%).", "For HfO2 and its alloys alone, the sizes were off by these amounts: static permittivity −31 to +145% (8 values).", "For ZrO2 and its alloys alone, the sizes were off by these amounts: static permittivity −11 to +27% (6 values); optical permittivity +9% (1 value).", "Laboratories differ by up to about half on these permittivities. Stiffnesses, piezoelectric constants, strained films and uncompensated vacancies weren't checked against measurements.", "Against denser k-meshes, in one or two doped cells, the semilocal permittivities, stiffnesses and e33 moved by 0.2% at most, and the shears' e by under 2%, but the one k-point splits tetragonal HfO2's two equal principal values by up to 6%.", "In 16 polar cells VASP, along our DFT code's patterns of shifts, differed on average by 2.9% in the ions' part of ε33, 3.7% in e33 and 0.6% in C33.", "In 3 doped hafnias, the standard deviation between two or three quasi-random arrangements was 0 to 2% in the monoclinic phase's mean static permittivity, 1 to 5% in the polar one's, 18 to 39% in the tetragonal one's and 7 to 43% in e33.", "In 5 doped zirconias, the standard deviation between two or three quasi-random arrangements was 0 to 1% in the monoclinic phase's mean static permittivity, 1 to 10% in the polar one's, 2 to 7% in the tetragonal one's and 3 to 32% in e33."], "phases": {"polar orthorhombic (Pca2₁)": {"mean_static_permittivity": {"r²SCAN+rVV10": 25.0, "r²SCAN": 25.9, "PBEsol": 26.3, "LDA": 24.4, "HSE06": 24.8}, "static_permittivity_11_22_33": {"r²SCAN+rVV10": [21.1, 26.7, 27.1], "r²SCAN": [21.5, 27.9, 28.2], "PBEsol": [22.4, 28.7, 27.8], "LDA": [21.1, 26.5, 25.7], "HSE06": [20.6, 26.7, 27.1]}, "mean_optical_permittivity": {"r²SCAN+rVV10": 5.05, "r²SCAN": 5.02, "PBEsol": 5.51, "LDA": 5.49, "HSE06": 4.67}, "e33_C_per_m2": {"r²SCAN+rVV10": -1.83, "r²SCAN": -1.72, "PBEsol": -1.7, "LDA": -1.86, "HSE06": -1.65}, "e31_C_per_m2": {"r²SCAN+rVV10": -2.0, "r²SCAN": -2.39, "PBEsol": -1.85, "LDA": -1.4, "HSE06": -2.47}, "e32_C_per_m2": {"r²SCAN+rVV10": -2.01, "r²SCAN": -2.07, "PBEsol": -1.88, "LDA": -1.76, "HSE06": -1.97}, "e15_C_per_m2": {"r²SCAN+rVV10": -0.31, "r²SCAN": -0.37, "PBEsol": -0.3, "LDA": -0.21, "HSE06": -0.39}, "e24_C_per_m2": {"r²SCAN+rVV10": 0.68, "r²SCAN": 0.67, "PBEsol": 0.73, "LDA": 0.73, "HSE06": 0.59}, "d33_pm_per_V": {"r²SCAN+rVV10": -3.0, "r²SCAN": -2.4, "PBEsol": -2.8, "LDA": -3.6, "HSE06": -2.1}, "d31_pm_per_V": {"r²SCAN+rVV10": -3.6, "r²SCAN": -5.7, "PBEsol": -3.3, "LDA": -1.3, "HSE06": -6.3}, "d32_pm_per_V": {"r²SCAN+rVV10": -3.0, "r²SCAN": -2.9, "PBEsol": -2.9, "LDA": -2.8, "HSE06": -2.4}, "d15_pm_per_V": {"r²SCAN+rVV10": -3.6, "r²SCAN": -4.9, "PBEsol": -3.7, "LDA": -2.4, "HSE06": -5.2}, "d24_pm_per_V": {"r²SCAN+rVV10": 7.7, "r²SCAN": 7.8, "PBEsol": 8.9, "LDA": 8.4, "HSE06": 6.6}, "d33f_pm_per_V": {"r²SCAN+rVV10": -4.95, "r²SCAN": -4.65, "PBEsol": -4.73, "LDA": -5.03, "HSE06": -4.28}, "C11_C22_C33_GPa": {"r²SCAN+rVV10": [359, 384, 371], "r²SCAN": [328, 382, 374], "PBEsol": [351, 372, 360], "LDA": [393, 391, 371], "HSE06": [321, 397, 390]}, "C23_C13_C12_GPa": {"r²SCAN+rVV10": [123, 101, 139], "r²SCAN": [121, 89, 124], "PBEsol": [123, 104, 139], "LDA": [131, 123, 162], "HSE06": [125, 85, 121]}, "C44_C55_C66_GPa": {"r²SCAN+rVV10": [88, 86, 125], "r²SCAN": [86, 79, 119], "PBEsol": [82, 81, 119], "LDA": [87, 91, 130], "HSE06": [89, 77, 119]}, "Hill_bulk_and_shear_moduli_GPa": {"r²SCAN+rVV10": [204, 108], "r²SCAN": [193, 104], "PBEsol": [201, 102], "LDA": [220, 109], "HSE06": [195, 106]}, "gap_eV": {"r²SCAN+rVV10": 4.23, "r²SCAN": 4.24, "PBEsol": 3.59, "LDA": 3.65, "HSE06": 5.41}, "lattice_constants_A": {"r²SCAN+rVV10": [5.273, 5.059, 5.083], "r²SCAN": [5.29, 5.07, 5.098], "PBEsol": [5.26, 5.05, 5.072], "LDA": [5.215, 5.015, 5.032], "HSE06": [5.275, 5.055, 5.084]}, "what_explains_them_in_r²SCAN+rVV10": {"volume_per_cation_site_A3": 33.89, "density_g_per_cm3": 6.079, "by_element": {"Sn": {"coordination": 6.5, "bond_A": 2.116, "bader_charge_e": 2.6, "mean_born_charge_e": 4.62, "shift_against_O_pm_per_MV_per_cm": 0.97, "shift_against_O_pm_per_percent_of_strain": -1.85}, "Zr": {"coordination": 6.7, "bond_A": 2.146, "bader_charge_e": 2.69, "mean_born_charge_e": 5.37, "shift_against_O_pm_per_MV_per_cm": 0.89, "shift_against_O_pm_per_percent_of_strain": -1.26}, "O": {"coordination": 3.4, "bond_A": 2.144, "bader_charge_e": -1.34, "mean_born_charge_e": -2.67}}, "largest_shear_stress_that_the_held_shape_leaves_GPa": 0.3, "anions'_mean_polar_shift_A": 0.285, "effective_polar_frequency_per_cm": 305, "ions'_part_of_the_permittivity_33": {"linear": 22.1, "between fields of ±1 MV/cm": 22.1}, "with_the_ions_clamped": {"e33_C_per_m2": 0.65, "C33_GPa": 423}, "ions'_part_of_e33_C_per_m2": {"linear": -2.48, "between strains of ±0.5%": -2.48}}}, "tetragonal (P4₂/nmc)": {"mean_static_permittivity": {"r²SCAN+rVV10": 50.8, "r²SCAN": 58.9, "PBEsol": 57.4, "LDA": 42.4, "HSE06": 55.1}, "static_permittivity's_principal_values": {"r²SCAN+rVV10": [19.2, 64.0, 69.1], "r²SCAN": [18.3, 74.1, 84.4], "PBEsol": [29.7, 70.1, 72.4], "LDA": [22.6, 51.9, 52.7], "HSE06": [18.8, 68.9, 77.7]}, "mean_optical_permittivity": {"r²SCAN+rVV10": 5.09, "r²SCAN": 5.06, "PBEsol": 5.57, "LDA": 5.58, "HSE06": 4.72}, "Hill_bulk_and_shear_moduli_GPa": {"r²SCAN+rVV10": [189, 74]}, "gap_eV": {"r²SCAN+rVV10": 4.64, "r²SCAN": 4.64, "PBEsol": 4.03, "LDA": 4.06, "HSE06": 5.79}, "lattice_constants_A": {"r²SCAN+rVV10": [5.208, 5.082, 5.082], "r²SCAN": [5.234, 5.093, 5.093], "PBEsol": [5.184, 5.07, 5.07], "LDA": [5.115, 5.033, 5.033], "HSE06": [5.21, 5.075, 5.075]}, "share_of_Hf_and_Zr_with_eight_bonds_of_those_that_vacancies_allow": {"r²SCAN+rVV10": 1.0, "r²SCAN": 1.0, "PBEsol": 1.0, "LDA": 1.0, "HSE06": 1.0}, "what_explains_them_in_r²SCAN+rVV10": {"volume_per_cation_site_A3": 33.62, "density_g_per_cm3": 6.128, "by_element": {"Sn": {"coordination": 5.2, "bond_A": 2.052, "bader_charge_e": 2.58, "mean_born_charge_e": 4.44, "shift_against_O_pm_per_MV_per_cm": 2.83}, "Zr": {"coordination": 6.6, "bond_A": 2.154, "bader_charge_e": 2.7, "mean_born_charge_e": 5.44, "shift_against_O_pm_per_MV_per_cm": 2.43}, "O": {"coordination": 3.3, "bond_A": 2.152, "bader_charge_e": -1.35, "mean_born_charge_e": -2.7}}, "largest_shear_stress_that_the_held_shape_leaves_GPa": 0.3, "anions'_mean_tetragonal_shift_along_a_b_c_A": [0.27, 0.02, 0.02], "effective_polar_frequency_per_cm": 203, "ions'_part_of_the_permittivity_33": {"linear": 61.2, "between fields of ±1 MV/cm": 61.1}}}, "monoclinic (P2₁/c)": {"mean_static_permittivity": {"r²SCAN+rVV10": 19.7, "r²SCAN": 20.0, "PBEsol": 20.5, "LDA": 19.4, "HSE06": 19.3}, "static_permittivity's_principal_values": {"r²SCAN+rVV10": [16.0, 20.6, 22.3], "r²SCAN": [16.5, 20.9, 22.7], "PBEsol": [16.8, 21.3, 23.4], "LDA": [15.9, 20.2, 22.1], "HSE06": [16.1, 19.9, 21.7]}, "mean_optical_permittivity": {"r²SCAN+rVV10": 4.88, "r²SCAN": 4.84, "PBEsol": 5.3, "LDA": 5.29, "HSE06": 4.51}, "Hill_bulk_and_shear_moduli_GPa": {"r²SCAN+rVV10": [167, 91]}, "gap_eV": {"r²SCAN+rVV10": 4.05, "r²SCAN": 4.04, "PBEsol": 3.44, "LDA": 3.48, "HSE06": 5.18}, "lattice_constants_A": {"r²SCAN+rVV10": [5.293, 5.127, 5.227], "r²SCAN": [5.336, 5.153, 5.218], "PBEsol": [5.299, 5.127, 5.207], "LDA": [5.243, 5.085, 5.179], "HSE06": [5.33, 5.149, 5.19]}, "what_explains_them_in_r²SCAN+rVV10": {"angles_deg": [90.0, 90.0, 99.1], "volume_per_cation_site_A3": 35.02, "density_g_per_cm3": 5.883, "by_element": {"Sn": {"coordination": 6.5, "bond_A": 2.116, "bader_charge_e": 2.6, "mean_born_charge_e": 4.61, "shift_against_O_pm_per_MV_per_cm": 0.57}, "Zr": {"coordination": 6.7, "bond_A": 2.142, "bader_charge_e": 2.68, "mean_born_charge_e": 5.3, "shift_against_O_pm_per_MV_per_cm": 0.56}, "O": {"coordination": 3.4, "bond_A": 2.142, "bader_charge_e": -1.34, "mean_born_charge_e": -2.64}}, "largest_shear_stress_that_the_held_shape_leaves_GPa": 0.2, "effective_polar_frequency_per_cm": 349, "ions'_part_of_the_permittivity_33": {"linear": 15.6, "between fields of ±1 MV/cm": 15.6}}}}, "changes": {"from": "ZrO2, stress-free", "the polar phase's mean static permittivity": {"r²SCAN+rVV10": 0.0, "r²SCAN": 0.1, "PBEsol": -0.1, "LDA": -0.1, "HSE06": 0.0, "methods_agree_on_the_sign": "too close to tell"}, "the polar phase's e33, in C/m²": {"r²SCAN+rVV10": -0.17, "r²SCAN": -0.24, "PBEsol": -0.14, "LDA": -0.08, "HSE06": -0.24, "methods_agree_on_the_sign": "yes"}, "the polar phase's d33 with its plane clamped, in pm/V": {"r²SCAN+rVV10": -0.52, "r²SCAN": -0.75, "PBEsol": -0.44, "LDA": -0.27, "HSE06": -0.72, "methods_agree_on_the_sign": "yes"}, "the tetragonal phase's mean static permittivity": {"r²SCAN+rVV10": 2.1, "r²SCAN": 2.1, "PBEsol": 5.9, "LDA": 2.2, "HSE06": 2.8, "methods_agree_on_the_sign": "yes"}, "the monoclinic phase's mean static permittivity": {"r²SCAN+rVV10": -0.1, "r²SCAN": -0.1, "PBEsol": -0.1, "LDA": -0.1, "HSE06": 0.1, "methods_agree_on_the_sign": "too close to tell"}}, "r²SCAN+rVV10_structure_of_the_polar_phase": {"cell_A": [[10.545, 0.0, 0.0], [0.0, 10.118, 0.0], [0.0, 0.0, 10.166]], "fractional_positions": {"Sn": "0.9808 0.9939 0.9945", "Zr": "0.9846 0.9914 0.5013; 0.0148 0.7586 0.7510; 0.0166 0.7592 0.2503; 0.9851 0.4912 0.0006; 0.9851 0.4919 0.4993; 0.0158 0.2600 0.7495; 0.0152 0.2566 0.2498; 0.7636 0.9920 0.7491; 0.7668 0.9912 0.2501; 0.7347 0.7578 0.0000; 0.7345 0.7582 0.5000; 0.7655 0.4917 0.7497; 0.7660 0.4912 0.2504; 0.7349 0.2592 0.9998; 0.7347 0.2586 0.4999; 0.4854 0.9912 0.0005; 0.4845 0.9914 0.4999; 0.5148 0.7585 0.7501; 0.5159 0.7581 0.2505; 0.4846 0.4909 0.0008; 0.4845 0.4914 0.4999; 0.5151 0.2590 0.7500; 0.5158 0.2580 0.2502; 0.2654 0.9924 0.7511; 0.2653 0.9908 0.2502; 0.2353 0.7585 0.0018; 0.2344 0.7587 0.5013; 0.2654 0.4924 0.7505; 0.2650 0.4908 0.2500; 0.2351 0.2565 0.9993; 0.2346 0.2583 0.5000", "O": "0.8658 0.8578 0.8745; 0.8834 0.8554 0.6245; 0.8661 0.8550 0.3738; 0.8882 0.8586 0.1228; 0.9335 0.5904 0.8199; 0.8163 0.5897 0.5688; 0.9341 0.5897 0.3190; 0.8169 0.5906 0.0699; 0.8661 0.3563 0.8742; 0.8843 0.3564 0.6241; 0.8662 0.3554 0.3742; 0.8845 0.3560 0.1244; 0.9337 0.0912 0.8173; 0.8159 0.0898 0.5693; 0.9340 0.0895 0.3208; 0.8175 0.0902 0.0684; 0.6155 0.8939 0.8741; 0.6335 0.8939 0.6242; 0.6163 0.8940 0.3744; 0.6360 0.8929 0.1246; 0.6843 0.6608 0.8187; 0.5662 0.6600 0.5693; 0.6839 0.6595 0.3194; 0.5666 0.6596 0.0690; 0.6161 0.3944 0.8744; 0.6342 0.3941 0.6244; 0.6160 0.3936 0.3746; 0.6346 0.3940 0.1244; 0.6836 0.1604 0.8189; 0.5663 0.1601 0.5692; 0.6847 0.1599 0.3186; 0.5678 0.1593 0.0697; 0.3651 0.8565 0.8749; 0.3839 0.8563 0.6250; 0.3659 0.8555 0.3749; 0.3864 0.8558 0.1247; 0.4336 0.5904 0.8200; 0.3167 0.5905 0.5700; 0.4339 0.5893 0.3191; 0.3166 0.5891 0.0700; 0.3660 0.3563 0.8745; 0.3840 0.3565 0.6247; 0.3657 0.3559 0.3746; 0.3847 0.3550 0.1245; 0.4340 0.0905 0.8198; 0.3163 0.0900 0.5697; 0.4345 0.0898 0.3196; 0.3176 0.0894 0.0693; 0.1136 0.8966 0.8795; 0.1338 0.8941 0.6272; 0.1160 0.8938 0.3768; 0.1382 0.8901 0.1277; 0.1838 0.6627 0.8189; 0.0660 0.6603 0.5701; 0.1839 0.6589 0.3210; 0.0676 0.6577 0.0706; 0.1163 0.3953 0.8741; 0.1345 0.3947 0.6240; 0.1156 0.3930 0.3739; 0.1344 0.3902 0.1240; 0.1843 0.1616 0.8178; 0.0662 0.1604 0.5690; 0.1840 0.1594 0.3195; 0.0673 0.1558 0.0682"}}, "run_times": ["one phase's search with PET-MAD, and its r²SCAN+rVV10 relaxations in our DFT code, 6 runs (96 atoms): 165 to 406 s each on 8 vCPUs (AMD EPYC).", "r²SCAN+rVV10 relaxations and responses to fields and strains, for 3 phases, in our DFT code (96 atoms): 3,447 s on 16 vCPUs (AMD EPYC).", "the phases relaxed again in r²SCAN, in our DFT code, with steps from PET-MAD (96 atoms): 157 s on 8 vCPUs (AMD EPYC).", "r²SCAN relaxations and responses to fields and strains, for 3 phases, in our DFT code (96 atoms): 2,044 s on 16 vCPUs (Intel Xeon).", "the phases relaxed again in PBEsol, in our DFT code, with steps from PET-MAD (96 atoms): 187 s on 8 vCPUs (AMD EPYC).", "PBEsol relaxations and responses to fields and strains, for 3 phases, in our DFT code (96 atoms): 1,474 s on 16 vCPUs (AMD EPYC).", "the phases relaxed again in LDA, in our DFT code, with steps from PET-MAD (96 atoms): 220 s on 8 vCPUs (AMD EPYC).", "LDA relaxations and responses to fields and strains, for 3 phases, in our DFT code (96 atoms): 1,106 s on 16 vCPUs (AMD EPYC).", "HSE06 relaxations and responses to fields and strains, for 3 phases, in our DFT code (96 atoms): 330 s on one H200."]}